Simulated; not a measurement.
{"formula": "K4CePr3S8", "space_group": "R-3m", "property": "relaxed structure and formation energy", "method": {"name": "r²SCAN+rVV10", "program": "our DFT code", "known_error": "On compounds with a large volume per atom in our tests, it missed measured formation enthalpies by 0.06 eV per atom and volumes by 1.7% on average. Its competing phases and elements may have used any of our builds. Put on one zero, their energies agreed within 0.13 meV per atom in nine of ten, but about one magnetic run in fifty ended in another state."}, "notes": ["A learned potential took the relaxation's first steps, and DFT finished it. No distortion of lower symmetry was looked for, except any that an order of spins or orbitals brings, so the crystal may be unstable against one.", "The hull is built from a list of measured and predicted phases of these elements, in the same method. Most of those were relaxed by a learned potential and then loosely by DFT, which in a few left the potential's cell as it was.", "A label such as K1 counts that element's sites, in the structure's order.", "The formation energy is relative to bcc K, fcc Ce, double hcp Pr and orthorhombic S₈.", "Our list of phases has no other structure of this formula, so none was compared.", "Pr is calculated as trivalent, with its 4f electrons held in the core, so their moment and levels are left out. Its PAW file is pslibrary's, regenerated with an added f projector that was set by agreement with VASP.", "Holding 4f in the core leaves false steps in formation energy from one lanthanide to the next. The energy above the hull mostly cancels these steps. r²SCAN leaves the 4f electron of trivalent Ce at the Fermi level, which can make an insulator a metal. A partly filled 4f shell has several states in r²SCAN, and a calculation can end in one that is up to 0.1 eV per atom above the lowest. A frozen 4f shell overstates the lanthanides' contraction. In our r²SCAN tests against measured cells, insulators' volumes were typically 2% too large with Pr or Nd and 1 to 2% too small with Dy to Tm, against 0.5% too large with Y, La or Lu.", "Beside the open 4f shell of trivalent Ce, Eu or Yb, the gap in r²SCAN+rVV10 usually opens at the 4f levels, and was 4 to 8 times too narrow in our tests on five oxides.", "r²SCAN+rVV10 can choose the wrong magnetic order, or give one to a crystal that really has none.", "The moment on Ce is the spin alone, without the orbital moment, which opposes the spin and is usually larger."], "caution": "Some of these results are doubtful; see the notes after them.", "values": {"formation_energy_eV_per_atom": -2.137, "energy_above_hull_meV_per_atom": 0, "band_gap_eV": 0.69, "density_g_per_cm3": 3.62, "volume_Å3_per_atom": 27.94, "magnetic_order_without_the_4f_moments_of_Pr": "ferromagnetic", "kind_of_order_is_decided_in_this_method": true, "net_moment_without_the_4f_moments_of_Pr_μB_per_formula_unit": 1.0, "dimensions_of_bonding": 3, "is_polar": false, "nearest_neighbours_Å": {"Ce–S": 2.87, "Pr–S": 2.88, "K–S": 3.21}, "neighbours": {"K1": "6 S at 3.22 Å [KS₆ octahedron, angles 82 to 98°]", "K2": "6 S at 3.21 Å [KS₆ octahedron, angles 82 to 98°]", "Ce": "6 S at 2.87 Å [CeS₆ octahedron, angles 86 to 94°]", "Pr": "6 S at 2.88 Å [PrS₆ octahedron, angles 86 to 94°]", "S1": "3 Pr at 2.88 Å and 3 K at 3.21 Å", "S2": "1 Ce at 2.87 Å, 2 Pr at 2.88 Å and 3 K (2 at 3.21 and 1 at 3.22 Å)"}, "lowest_mixture_of_other_formulas": [{"formula": "KPrS2", "space_group": "R-3m", "share_of_atoms": 0.75, "formation_energy_eV_per_atom": -2.134, "structure_is_from": "the Materials Project"}, {"formula": "KCeS2", "space_group": "R-3m", "share_of_atoms": 0.25, "formation_energy_eV_per_atom": -2.144, "structure_is_from": "the Materials Project"}], "energy_above_that_mixture_meV_per_atom": 0}, "structure": {"cell": {"a": 8.418, "c": 21.857}, "sites": [["K", "3a", 0, 0, 0], ["K", "9e", 0.5, 0, 0], ["Ce", "3b", 0, 0, 0.5], ["Pr", "9d", 0.5, 0, 0.5], ["S", "6c", 0, 0, 0.2376], ["S", "18h", 0.1663, 0.8337, 0.5706]], "relaxed_in": "r²SCAN+rVV10", "before_relaxation": {"source": "a calculated one from the Alexandria database", "space_group": "R-3m", "cell": {"a": 8.462, "c": 22.167}, "sites": [["K", "3a", 0, 0, 0], ["K", "9e", 0.5, 0, 0], ["Ce", "3b", 0, 0, 0.5], ["Pr", "9d", 0.5, 0, 0.5], ["S", "6c", 0, 0, 0.2364], ["S", "18h", 0.1658, 0.8342, 0.5692]]}}, "notes_on_the_results": {"notes": ["Through its 6 S, Ce shares edges with 6 Pr. Through its 6 S, Pr shares edges with 2 Ce and 4 Pr. That count leaves out K.", "The spins lie 8.4 Å or more apart and hardly couple, so they would be paramagnetic at all but the lowest temperatures.", "Whether the band gap is direct is left open, since the calculated cell is nearly 4 copies of a smaller one, whose bands it folds together."]}, "run_times": {"relaxation_and_ground_state": ["The learned potential PET-OMat, first guess at the structure, which DFT may not use (16 atoms): 7 s on 4 vCPUs (AMD EPYC).", "Our DFT code, r²SCAN+rVV10 single point, 2 runs (16 atoms): 22 s (50 k-points, light settings) and 34 s (3×3×3 k-mesh, spin-polarised) on 4 vCPUs (Intel Xeon).", "Our DFT code, r²SCAN+rVV10 single point, 4 runs (32 atoms, spin-polarised): from 18 s (32 k-points, light settings) to 59 s (64 k-points) on 16 vCPUs, summing to 2.3 min.", "Our DFT code, r²SCAN+rVV10 relaxation (16 atoms, 50 k-points, spin-polarised, 6 steps): 1.9 min on 16 vCPUs (Intel Xeon).", "Our DFT code, r²SCAN+rVV10 single point, 4 runs (16 atoms, spin-polarised): from 25 s (50 k-points, light settings) to 61 s (128 k-points) on 16 vCPUs (Intel Xeon), summing to 2.6 min.", "Our DFT code, r²SCAN+rVV10 single point with band energies, 2 runs (16 atoms, 128 k-points, spin-polarised): 42 s (bands at 18 k-points) and 59 s (bands at 50 k-points) on 16 vCPUs (Intel Xeon).", "Together these used 2.3 vCPU-hours."]}}